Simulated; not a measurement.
{"formula": "Ta2Se9", "space_group": "P-1", "property": "relaxed structure and formation energy", "method": {"name": "r²SCAN+rVV10", "program": "dft", "known_error": "On crystals of molecules or chains in our tests, it missed measured formation enthalpies by 0.07 eV per atom and volumes by 3% on average. Its competing phases and elements may have used one too. Put on one zero, their energies agreed within 0.13 meV per atom in nine of ten, but about one magnetic run in fifty ended in another state."}, "notes": ["A learned potential took the relaxation's first steps, and DFT finished it. No distortion of lower symmetry was looked for, except any that an order of spins or orbitals brings, so the crystal may be unstable against one.", "The values with spin–orbit coupling rest on a further run, with no atom moved. All the others leave it out.", "The hull is built from a list of measured and predicted phases of these elements, in the same method. Most of those were relaxed by a learned potential and then loosely by DFT, which in a few left the potential's cell as it was.", "In our tests the cohesive energies of 22 transition metals missed by 0.4 eV per atom on average, and a compound carries its elements' errors in proportion.", "A label such as Ta1 counts that element's sites, in the structure's order.", "The formation energy is relative to bcc Ta and trigonal Se."], "caution": "Some of these results are doubtful; see the notes after them.", "structure": {"cell": {"a": 8.201, "b": 8.339, "c": 8.455, "alpha": 99.09, "beta": 94.89, "gamma": 92.14}, "sites": [["Ta", "2i", 0.0839, 0.1375, 0.1022], ["Ta", "2i", 0.4106, 0.4025, 0.3627], ["Se", "2i", 0.0527, 0.5947, 0.7784], ["Se", "2i", 0.0776, 0.84, 0.1738], ["Se", "2i", 0.1114, 0.2864, 0.4148], ["Se", "2i", 0.1658, 0.026, 0.8096], ["Se", "2i", 0.2297, 0.4266, 0.0888], ["Se", "2i", 0.3104, 0.6821, 0.5066], ["Se", "2i", 0.4028, 0.0957, 0.1912], ["Se", "2i", 0.4652, 0.3034, 0.6441], ["Se", "2i", 0.474, 0.6874, 0.9172]], "relaxed_in": "r²SCAN+rVV10", "before_relaxation": {"source": "a guess, made by putting other elements into another crystal's structure, and relaxing or resizing it with learned potentials", "space_group": "P-1", "cell": {"a": 8.565, "b": 8.813, "c": 8.819, "alpha": 101.13, "beta": 96.66, "gamma": 94.4}, "sites": [["Ta", "2i", 0.0861, 0.1362, 0.1023], ["Ta", "2i", 0.4086, 0.4027, 0.362], ["Se", "2i", 0.0402, 0.6097, 0.7755], ["Se", "2i", 0.0805, 0.8541, 0.1684], ["Se", "2i", 0.1208, 0.2875, 0.4084], ["Se", "2i", 0.1515, 0.0279, 0.8175], ["Se", "2i", 0.2242, 0.4181, 0.0993], ["Se", "2i", 0.3164, 0.6637, 0.5114], ["Se", "2i", 0.3967, 0.1105, 0.1789], ["Se", "2i", 0.4728, 0.308, 0.6283], ["Se", "2i", 0.4923, 0.6783, 0.9151]]}}, "values": {"formation_energy_eV_per_atom": -0.524, "energy_above_hull_meV_per_atom": 31, "cohesive_energy_eV_per_atom": 4.25, "band_gap_eV": 0.68, "gap_is_direct": false, "least_direct_gap_eV": 0.75, "density_g_per_cm3": 6.27, "volume_Å3_per_atom": 25.83, "magnetic_order": "none", "formation_energy_with_spin_orbit_eV_per_atom": -0.519, "band_gap_with_spin_orbit_eV": 0.68, "least_direct_gap_with_spin_orbit_eV": 0.74, "dimensions_of_bonding": 1, "is_polar": false, "nearest_neighbours_Å": {"Se–Se": 2.33, "Ta–Se": 2.62}, "neighbours": {"Ta1 and Ta2": "8 Se at 2.62 to 2.73 Å and 1 Ta at 2.87 Å", "Se1 and Se9": "2 Se at 2.38 to 2.67 Å and 1 Ta at 2.63 Å", "Se2, Se3, Se4, Se6, Se7 and Se8": "1 Se at 2.33 to 2.39 Å and 2 Ta at 2.62 to 2.73 Å", "Se5": "2 Se at 2.64 and 2.67 Å and 2 Ta at 2.67 and 2.68 Å"}, "lowest_mixture_of_other_formulas": [{"formula": "TaSe3", "space_group": "P2_1/m", "share_of_atoms": 0.727, "formation_energy_eV_per_atom": -0.762, "structure_is_from": "the Materials Project"}, {"formula": "Se", "share_of_atoms": 0.273}], "energy_above_that_mixture_meV_per_atom": 31}, "notes_on_the_results": {"notes": ["With a gap as narrow as this crystal's, r²SCAN+rVV10 can put the wrong valley lowest, as it does in Ge.", "The strongest bonds, judged by their lengths, form chains, and the shortest contact between those is Se–Se at 3.39 Å.", "Another structure of this formula, one built by analogy with a form of V₂Se₉, in space group C2/c, is level with the crystal, and has nearly the same volume.", "No moments survive from a start with parallel spins.", "The band gap is indirect, from the zone-boundary point k = (0, 0.5, −0.5) to a point near k = (0.4, −0.57, 0.36). The least direct gap lies at a point near k = (0.38, 0.38, −0.51). Here k is in the reciprocal axes of the conventional cell.", "At its size, the gap in r²SCAN+rVV10 is typically 20 to 40% too narrow, by our tests, and can be under half the real one."]}, "run_times": {"relaxation_and_ground_state": ["The learned potential PET-MAD, first guess at the structure, which DFT may not use (22 atoms): 12 s on 4 vCPUs (Intel Xeon).", "r²SCAN+rVV10 single point, 3 runs (22 atoms): from 13 s (3×3×3 k-mesh) to 41 s (16 k-points, spin-polarised) on 16 vCPUs, summing to 75 s.", "r²SCAN+rVV10 relaxation, 2 runs (22 atoms): 27 s (80 k-points, 2 steps) and 48 s (36 k-points, 12 steps) on 16 vCPUs (AMD EPYC).", "r²SCAN+rVV10 single point with band energies, 2 runs (22 atoms, 48 k-points): 23 s (bands at 38 k-points) and 50 s (bands at 146 k-points) on 16 vCPUs (AMD EPYC).", "r²SCAN+rVV10+SOC single point with band energies (22 atoms, 3×3×3 k-mesh, bands at 16 k-points): 49 s on 16 vCPUs (Intel Xeon).", "Together these used 73 vCPU-minutes."]}}